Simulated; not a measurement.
{"material": "In(101) on LiTaO₃(10−10) (lithium niobate structure)", "family": "metal films on oxides and halides", "design": {"metal": "In(101)", "substrate": "LiTaO3(10-10)"}, "interface": "In(101) on LiTaO₃(10−10) (lithium niobate structure)", "metal_structure": "body-centred tetragonal", "model": "A clean film on a clean face, at 0 K. It is strained to a common cell with at least six of its atoms to a layer, and never to a smaller one or a multiple of that, even where the two lattices match, so it usually meets the face at many different sites. The work of adhesion is the work to part them, or twice the metal's surface energy if that is less. The contact angle follows from it by the Young–Dupré equation.", "method": "r²SCAN+rVV10 with PAW at 450 eV, in the DFT code. The learned potential PET-MAD searched for the face's reconstruction and the film's placing, and DFT relaxed the lowest that it found, with the ceramic's lower half held and the film's outer layers rigid. There is no dipole correction. Each material's crystal and surface energy, and an insulator's band edges, were calculated once beforehand, and aren't among this design's timed runs.", "check_against_measurements": {"summary": "The work of adhesion was compared with published wetting, mostly read at second hand (Harding 1970, Ogino 1973, Li 1992, Gladkikh 2015, and others). Nearly all is of liquid drops, whose works were divided by 0.78, the median ratio of the liquids' measured tensions to the calculated surface energies. On 46 pairs, changes were 0.73 J/m² off, against 0.84 for predicting none, but changes of substrate alone were no better than predicting none, and Fe, Co and Ni on silica came out about 1 J/m² too low. So the least change is supported only for a change of metal. A single contact angle, fitted to all pairs, does better, at 0.60. Pairs that reacted in the laboratory were left out, though some are allowed here, such as Ti on MgO. The angle was not scored, and the height and the barrier are unchecked. Three pairs that were found later, on Y₂O₃ and BaTiO₃, were missed by 0.4 to 0.6 J/m², and leave those figures nearly as they are. Only 16 of the listed crystals were compared, so the rest are unchecked, as are films of Sb, Bi and compounds.", "properties": {"work of adhesion": {"bar": "missed, with an error in a change of 0.73 J/m² where at most 0.45 was allowed, and 73% of signs right where 80% were needed", "least_change_taken_as_resolved": "0.8 J/m²"}}, "failed": {"a work of adhesion's change between two substrates": "an error in a change of 0.68 J/m², against a bar of 0.45 and 0.60 for predicting no change"}}, "warnings": ["There is no Hubbard U, and no spin unless the metal is a magnet, so electrons that pass to the oxide's cations are poorly described."], "work_of_adhesion_J_per_m2": 0.46, "work_to_part_J_per_m2": 0.46, "work_to_part_before_sides_relax_J_per_m2": 0.91, "work_to_part_by_PET_MAD_J_per_m2": 0.17, "given_back_as_sides_relax_J_per_m2": {"film": 0.07, "ceramic": 0.39}, "contact_angle_degrees": 97, "metal_surface_energy_J_per_m2": 0.52, "ceramic_surface_energy_mean_of_both_faces_J_per_m2": 1.66, "first_layer_above_highest_ceramic_atom_angstrom": 2.11, "first_layer_to_nearest_ceramic_atom": {"In–O": {"least_angstrom": 2.29, "mean_angstrom": 2.88, "film_atoms": 15, "film_atoms_near_the_least": 6, "near_means_within_angstrom": 0.35}, "In–Li": {"least_angstrom": 2.98, "mean_angstrom": 3.55, "film_atoms": 15, "film_atoms_near_the_least": 5, "near_means_within_angstrom": 0.35}, "In–Ta": {"least_angstrom": 3.09, "mean_angstrom": 3.7, "film_atoms": 15, "film_atoms_near_the_least": 4, "near_means_within_angstrom": 0.35}}, "in_the_top_angstrom_of_a_cell_of_the_bare_face": "4 O and 2 Li", "area_angstrom2": 140.8, "film_principal_strains": [0.026, -0.0367], "angle_as_laid_between_film_shortest_in_plane_bond_and_face_shortest_repeat_degrees": 58.2, "k_mesh": [3, 2, 1], "electron_barrier_with_HSE06_edges_eV": 1.16, "ceramic_HSE06_gap_on_its_mesh_eV": 5.48, "barrier_range_over_the_middle_atoms_eV": 1.44, "barrier_definition": "The bulk's HSE06 conduction edge, lined up on the electrostatic potential at the slab's middle atoms, less the slab's r²SCAN+rVV10 Fermi level. The range is the span of those atoms' line-ups. That span is between single sites of a thin, relaxed slab, and isn't the mean's error. In 173 test designs the innermost atoms alone moved the mean by at most about 0.25 eV.", "bulk_HSE06_and_r2SCAN_edges_seconds_on_16_CPUs": 25, "crystals": ["LiTaO₃ is indexed in R3c, with a = 5.116 Å, c = 13.763 Å, as DFT relaxed it. It started from the Crystallography Open Database's entry 2101846, which PET-MAD relaxed first."], "structure_relaxed_by_PET_MAD": {"cell_angstrom": [[3.565, -9.59, 0.0], [14.683, 0.0, 0.0], [0.0, 0.0, 31.334]], "elements": ["O", "O", "O", "O", "O", "O", "O", "O", "Li", "Li", "Li", "Li", "Ta", "Ta", "Ta", "Ta", "O", "O", "O", "O", "O", "O", "O", "O", "O", "O", "O", "O", "Li", "Li", "Li", "Li", "Ta", "Ta", "Ta", "Ta", "O", "O", "O", "O", "O", "O", "O", "O", "O", "O", "O", "O", "Li", "Li", "Li", "Li", "Ta", "Ta", "Ta", "Ta", "O", "O", "O", "O", "O", "O", "O", "O", "O", "O", "O", "O", "Li", "Li", "Li", "Li", "Ta", "Ta", "Ta", "Ta", "O", "O", "O", "O", "O", "O", "O", "O", "O", "O", "O", "O", "Li", "Li", "Li", "Li", "Ta", "Ta", "Ta", "Ta", "O", "O", "O", "O", "O", "O", "O", "O", "O", "O", "O", "O", "Li", "Li", "Li", "Li", "Ta", "Ta", "Ta", "Ta", "O", "O", "O", "O", "In", "In", "In", "In", "In", "In", "In", "In", "In", "In", "In", "In", "In", "In", "In", "In", "In", "In", "In", "In", "In", "In", "In", "In", "In", "In", "In", "In", "In", "In", "In", "In", "In", "In", "In", "In", "In", "In", "In", "In", "In", "In", "In", "In", "In", "In", "In", "In", "In", "In", "In", "In", "In", "In", "In", "In", "In", "In", "In", "In"], "positions_angstrom": [[2.178, -5.12, 5.5], [0.395, -0.324, 5.5], [10.102, -6.69, 5.5], [8.32, -1.895, 5.5], [11.393, -3.023, 6.428], [13.176, -7.818, 6.428], [5.548, -7.052, 6.429], [3.766, -2.257, 6.429], [11.928, -6.438, 6.149], [10.146, -1.643, 6.149], [5.506, -8.912, 6.149], [3.724, -4.116, 6.149], [9.339, -7.655, 6.781], [7.557, -2.86, 6.781], [15.652, -4.887, 6.781], [13.87, -0.092, 6.781], [7.039, -4.629, 6.499], [8.821, -9.424, 6.499], [14.104, -3.885, 6.499], [15.887, -8.68, 6.499], [8.057, -6.739, 7.792], [6.275, -1.944, 7.792], [13.497, -1.622, 7.793], [15.279, -6.417, 7.793], [3.728, -8.656, 8.012], [1.946, -3.861, 8.012], [8.966, -2.998, 8.012], [10.749, -7.793, 8.012], [15.285, -2.434, 8.211], [17.068, -7.229, 8.211], [8.882, -4.957, 8.21], [7.1, -0.162, 8.21], [12.504, -3.474, 7.727], [14.286, -8.269, 7.727], [6.096, -5.986, 7.727], [4.314, -1.19, 7.727], [12.175, -5.362, 7.999], [10.392, -0.567, 7.999], [4.614, -4.77, 8.0], [6.396, -9.566, 8.0], [11.455, -2.828, 9.244], [13.237, -7.624, 9.244], [5.724, -7.16, 9.244], [3.942, -2.364, 9.244], [7.327, -4.769, 9.415], [9.11, -9.564, 9.415], [14.231, -3.591, 9.415], [16.013, -8.386, 9.415], [7.83, -8.005, 9.463], [6.048, -3.21, 9.463], [14.281, -5.607, 9.463], [12.498, -0.812, 9.463], [5.035, -9.044, 9.463], [3.253, -4.249, 9.463], [11.486, -6.646, 9.463], [9.703, -1.851, 9.463], [2.936, -6.122, 9.662], [1.154, -1.327, 9.662], [10.022, -5.434, 9.662], [8.24, -0.639, 9.662], [3.741, -8.423, 10.782], [1.957, -3.632, 10.784], [9.128, -3.168, 10.78], [10.906, -7.959, 10.784], [12.469, -5.604, 10.857], [10.686, -0.815, 10.864], [4.677, -4.394, 10.861], [6.458, -9.187, 10.86], [11.281, -4.028, 10.697], [13.079, -8.822, 10.692], [4.819, -6.358, 10.697], [3.044, -1.558, 10.696], [8.395, -5.055, 10.87], [6.613, -0.253, 10.871], [14.856, -2.677, 10.867], [16.638, -7.473, 10.871], [8.059, -6.95, 11.117], [6.285, -2.154, 11.105], [13.361, -1.461, 11.112], [15.147, -6.253, 11.112], [7.269, -4.411, 12.348], [9.047, -9.215, 12.349], [14.409, -3.895, 12.342], [16.2, -8.691, 12.351], [2.871, -6.223, 12.376], [1.095, -1.419, 12.363], [9.918, -5.402, 12.356], [8.126, -0.607, 12.37], [16.295, -4.824, 12.262], [14.516, -0.027, 12.249], [9.847, -7.279, 12.24], [8.096, -2.484, 12.244], [13.783, -5.808, 12.542], [12.005, -1.015, 12.552], [7.315, -8.183, 12.554], [5.547, -3.367, 12.541], [11.18, -2.857, 12.643], [13.002, -7.662, 12.59], [5.506, -7.3, 12.621], [3.73, -2.485, 12.593], [12.428, -5.217, 13.927], [10.659, -0.409, 13.938], [4.901, -4.691, 13.926], [6.676, -9.522, 13.934], [8.015, -7.067, 13.784], [6.228, -2.25, 13.78], [13.259, -1.415, 13.782], [15.033, -6.19, 13.788], [7.95, -5.228, 14.1], [6.199, -0.408, 14.114], [14.406, -2.854, 14.082], [16.22, -7.592, 14.103], [4.225, -6.389, 13.603], [2.433, -1.63, 13.592], [10.795, -4.389, 13.605], [12.601, -9.17, 13.585], [3.403, -7.315, 14.951], [1.596, -2.667, 14.86], [9.517, -4.232, 14.912], [11.363, -8.954, 14.918], [22.586, -13.426, 17.786], [19.714, -12.662, 17.129], [16.588, -12.368, 17.746], [13.658, -11.179, 17.719], [10.507, -11.787, 17.728], [21.73, -10.342, 17.902], [18.645, -9.812, 17.932], [15.592, -8.879, 17.754], [11.698, -8.811, 17.262], [8.832, -7.907, 17.743], [21.226, -5.939, 17.563], [21.692, -16.445, 17.283], [18.631, -15.429, 17.567], [15.564, -15.392, 17.711], [12.864, -14.071, 17.242], [21.368, -14.334, 20.461], [18.235, -13.728, 20.378], [15.079, -13.115, 20.43], [11.971, -12.436, 20.455], [23.355, -11.701, 20.48], [20.123, -11.178, 20.531], [16.947, -10.443, 20.491], [13.793, -9.787, 20.485], [10.616, -9.239, 20.403], [22.085, -8.488, 20.512], [19.013, -7.821, 20.433], [15.842, -7.236, 20.461], [16.228, -16.343, 20.509], [13.071, -15.618, 20.348], [24.592, -14.855, 20.506], [22.885, -15.511, 23.135], [19.71, -14.872, 23.135], [16.536, -14.232, 23.135], [13.362, -13.593, 23.135], [24.871, -12.954, 23.135], [21.696, -12.314, 23.135], [18.522, -11.675, 23.135], [15.348, -11.036, 23.135], [12.174, -10.396, 23.135], [23.682, -9.757, 23.135], [20.508, -9.118, 23.135], [17.334, -8.478, 23.135], [14.16, -7.839, 23.135], [10.986, -7.2, 23.135], [26.059, -16.151, 23.135], [23.009, -13.469, 25.834], [19.835, -12.83, 25.834], [16.661, -12.19, 25.834], [13.487, -11.551, 25.834], [10.312, -10.911, 25.834], [21.821, -10.272, 25.834], [18.647, -9.633, 25.834], [15.473, -8.993, 25.834], [12.298, -8.354, 25.834], [9.124, -7.715, 25.834], [20.633, -7.075, 25.834], [21.023, -16.026, 25.834], [17.849, -15.387, 25.834], [14.675, -14.748, 25.834], [11.501, -14.108, 25.834]]}, "structure_relaxed_by_DFT": {"cell_angstrom": [[3.565, -9.59, 0.0], [14.683, 0.0, 0.0], [0.0, 0.0, 31.334]], "elements": ["O", "O", "O", "O", "O", "O", "O", "O", "Li", "Li", "Li", "Li", "Ta", "Ta", "Ta", "Ta", "O", "O", "O", "O", "O", "O", "O", "O", "O", "O", "O", "O", "Li", "Li", "Li", "Li", "Ta", "Ta", "Ta", "Ta", "O", "O", "O", "O", "O", "O", "O", "O", "O", "O", "O", "O", "Li", "Li", "Li", "Li", "Ta", "Ta", "Ta", "Ta", "O", "O", "O", "O", "O", "O", "O", "O", "O", "O", "O", "O", "Li", "Li", "Li", "Li", "Ta", "Ta", "Ta", "Ta", "O", "O", "O", "O", "O", "O", "O", "O", "O", "O", "O", "O", "Li", "Li", "Li", "Li", "Ta", "Ta", "Ta", "Ta", "O", "O", "O", "O", "O", "O", "O", "O", "O", "O", "O", "O", "Li", "Li", "Li", "Li", "Ta", "Ta", "Ta", "Ta", "O", "O", "O", "O", "In", "In", "In", "In", "In", "In", "In", "In", "In", "In", "In", "In", "In", "In", "In", "In", "In", "In", "In", "In", "In", "In", "In", "In", "In", "In", "In", "In", "In", "In", "In", "In", "In", "In", "In", "In", "In", "In", "In", "In", "In", "In", "In", "In", "In", "In", "In", "In", "In", "In", "In", "In", "In", "In", "In", "In", "In", "In", "In", "In"], "positions_angstrom": [[2.178, -5.12, 5.5], [0.395, -0.324, 5.5], [10.102, -6.69, 5.5], [8.32, -1.895, 5.5], [11.393, -3.023, 6.428], [13.176, -7.818, 6.428], [5.548, -7.052, 6.429], [3.766, -2.257, 6.429], [11.928, -6.438, 6.149], [10.146, -1.643, 6.149], [5.506, -8.912, 6.149], [3.724, -4.116, 6.149], [9.339, -7.655, 6.781], [7.557, -2.86, 6.781], [15.652, -4.887, 6.781], [13.87, -0.092, 6.781], [7.039, -4.629, 6.499], [8.821, -9.424, 6.499], [14.104, -3.885, 6.499], [15.887, -8.68, 6.499], [8.057, -6.739, 7.792], [6.275, -1.944, 7.792], [13.497, -1.622, 7.793], [15.279, -6.417, 7.793], [3.728, -8.656, 8.012], [1.946, -3.861, 8.012], [8.966, -2.998, 8.012], [10.749, -7.793, 8.012], [15.285, -2.434, 8.211], [17.068, -7.229, 8.211], [8.882, -4.957, 8.21], [7.1, -0.162, 8.21], [12.504, -3.474, 7.727], [14.286, -8.269, 7.727], [6.096, -5.986, 7.727], [4.314, -1.19, 7.727], [12.175, -5.362, 7.999], [10.392, -0.567, 7.999], [4.614, -4.77, 8.0], [6.396, -9.566, 8.0], [11.455, -2.828, 9.244], [13.237, -7.624, 9.244], [5.724, -7.16, 9.244], [3.942, -2.364, 9.244], [7.327, -4.769, 9.415], [9.11, -9.564, 9.415], [14.231, -3.591, 9.415], [16.013, -8.386, 9.415], [7.83, -8.005, 9.463], [6.048, -3.21, 9.463], [14.281, -5.607, 9.463], [12.498, -0.812, 9.463], [5.035, -9.044, 9.463], [3.253, -4.249, 9.463], [11.486, -6.646, 9.463], [9.703, -1.851, 9.463], [2.936, -6.122, 9.662], [1.154, -1.327, 9.662], [10.022, -5.434, 9.662], [8.24, -0.639, 9.662], [3.764, -8.416, 10.783], [1.983, -3.603, 10.76], [9.162, -3.163, 10.783], [10.929, -7.95, 10.767], [12.489, -5.584, 10.8], [10.718, -0.824, 10.812], [4.685, -4.379, 10.809], [6.497, -9.176, 10.793], [11.344, -3.973, 10.752], [13.12, -8.818, 10.696], [4.901, -6.319, 10.733], [3.082, -1.58, 10.765], [8.409, -5.058, 10.879], [6.621, -0.293, 10.872], [14.883, -2.676, 10.877], [16.636, -7.441, 10.875], [8.063, -6.934, 11.068], [6.234, -2.147, 11.077], [13.383, -1.468, 11.066], [15.142, -6.259, 11.055], [7.2, -4.469, 12.28], [9.0, -9.256, 12.279], [14.34, -3.921, 12.274], [16.092, -8.705, 12.235], [2.796, -6.292, 12.537], [1.087, -1.452, 12.388], [9.834, -5.377, 12.505], [8.119, -0.62, 12.388], [16.292, -4.787, 13.075], [14.594, 0.086, 12.535], [9.995, -7.345, 12.852], [8.152, -2.554, 12.746], [13.72, -5.801, 12.429], [11.998, -1.031, 12.477], [7.304, -8.217, 12.454], [5.492, -3.44, 12.54], [11.493, -2.968, 12.536], [13.17, -7.762, 12.422], [5.616, -7.096, 12.469], [3.772, -2.386, 12.596], [12.375, -5.34, 13.743], [10.604, -0.535, 13.753], [4.771, -4.75, 13.788], [6.532, -9.472, 13.677], [8.098, -7.167, 13.797], [6.295, -2.332, 13.74], [13.325, -1.234, 13.763], [14.956, -6.167, 13.792], [7.969, -5.234, 13.89], [6.215, -0.45, 13.871], [14.293, -2.869, 13.88], [16.214, -7.612, 13.815], [4.264, -6.657, 13.647], [2.398, -1.756, 13.661], [10.717, -4.246, 13.671], [12.552, -9.079, 13.55], [3.514, -8.305, 14.128], [1.528, -3.276, 14.336], [9.175, -3.356, 14.218], [10.96, -8.407, 14.26], [22.336, -13.517, 16.468], [19.074, -13.127, 16.618], [15.802, -12.392, 16.536], [12.588, -11.719, 16.214], [9.431, -10.944, 16.687], [20.831, -10.339, 16.574], [17.724, -9.809, 15.794], [14.697, -9.212, 16.55], [11.517, -8.428, 16.586], [8.294, -7.76, 16.057], [19.958, -7.108, 16.561], [20.413, -16.122, 16.732], [17.365, -15.664, 15.913], [13.967, -15.043, 16.552], [10.772, -14.168, 16.822], [20.58, -14.23, 19.246], [17.309, -13.632, 19.204], [14.082, -12.943, 19.101], [11.014, -12.256, 19.239], [22.476, -11.673, 19.222], [19.28, -11.071, 19.165], [16.218, -10.438, 19.134], [13.014, -9.763, 19.206], [9.814, -9.064, 19.229], [21.38, -8.5, 19.102], [18.187, -7.98, 19.124], [14.934, -7.161, 19.158], [15.434, -16.094, 19.124], [12.228, -15.592, 19.218], [23.686, -14.908, 19.226], [22.044, -15.607, 21.778], [18.87, -14.968, 21.778], [15.696, -14.329, 21.778], [12.522, -13.689, 21.778], [24.03, -13.05, 21.778], [20.856, -12.411, 21.778], [17.682, -11.771, 21.778], [14.508, -11.132, 21.778], [11.333, -10.493, 21.778], [22.842, -9.853, 21.778], [19.668, -9.214, 21.778], [16.494, -8.575, 21.778], [13.319, -7.935, 21.778], [10.145, -7.296, 21.778], [25.218, -16.247, 21.778], [22.169, -13.565, 24.477], [18.995, -12.926, 24.477], [15.82, -12.286, 24.477], [12.646, -11.647, 24.477], [9.472, -11.008, 24.477], [20.981, -10.368, 24.477], [17.806, -9.729, 24.477], [14.632, -9.09, 24.477], [11.458, -8.45, 24.477], [8.284, -7.811, 24.477], [19.792, -7.172, 24.477], [20.183, -16.122, 24.477], [17.009, -15.483, 24.477], [13.834, -14.844, 24.477], [10.66, -14.204, 24.477]]}, "run_times": ["search of a film's placings with PET-MAD (180 atoms): 250 s on 16 vCPUs (AMD EPYC).", "r²SCAN+rVV10 relaxation of a slab, 6 runs (60 to 180 atoms): 90 to 3,494 s each on 16 vCPUs (AMD EPYC).", "r²SCAN+rVV10 levels of a slab (180 atoms): 146 s on 16 vCPUs (AMD EPYC)."]}